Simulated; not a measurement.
{"formula": "MgMnGe", "space_group": "Pnma", "property": "band gap", "method": {"name": "HSE06, without phonons or spin–orbit coupling", "program": "dft", "known_error": "In our tests HSE06 closed several narrow gaps, of up to 0.3 eV, and an optical one of 0.75 eV. A zero can also be false where the real crystal has a lower symmetry."}, "notes": ["The remaining notes are on the crystal's structure and ground state.", "r²SCAN can give a metal moments that are too large, or that the real one lacks, and can choose the wrong order.", "r²SCAN's large moments on Mn made several metals' volumes over 5% too large in our tests."], "caution": "The crystal's structure or ground state is in some doubt; see the notes after the results.", "structure": {"cell": {"a": 6.791, "b": 4.081, "c": 7.572}, "sites": [["Mg", "4c", 0.0255, 0.25, 0.176], ["Mn", "4c", 0.1356, 0.25, 0.5595], ["Ge", "4c", 0.2648, 0.25, 0.8758]], "relaxed_in": "r²SCAN", "starting_structure": "a guess, made by putting other elements into another crystal's structure, and relaxing or resizing it with learned potentials"}, "values": {"band_gap_eV": 0.0}, "ground_state": {"method": "r²SCAN", "program": "dft", "energy_above_hull_meV_per_atom": 36, "band_gap_eV": 0.0, "magnetic_order": "antiferromagnetic"}, "notes_on_the_results": {"notes": ["The valence and conduction bands overlap, by at least 0.43 eV.", "The remaining notes are on the crystal's structure and ground state.", "The crystal lies 36 meV per atom above another structure of this formula, a measured one (COD 1539680) in space group P4/nmm."]}, "run_times": {"this_property": ["HSE06 single point with band energies (12 atoms, 72 k-points, bands at 6 k-points, spin-polarised): 37 s on 16 vCPUs (AMD EPYC).", "HSE06 single point (12 atoms, 72 k-points, spin-polarised): 25 s on 16 vCPUs (AMD EPYC).", "Together these used 17 vCPU-minutes."]}}